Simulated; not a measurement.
{"material": "amorphous Si₆₄Ba₃₆ oxynitride with 64% N", "family": "silicate glasses and oxynitrides", "design": {"base": "Si", "second": "Ba", "second_percent": 36, "third": null, "third_percent": 0, "fourth": null, "fourth_percent": 0, "nitrogen": 64}, "nominal_atomic_percent": {"Ba": 16.05, "N": 35.46, "O": 19.95, "Si": 28.54}, "method": "One cell of this glass, which learned potentials quenched from the melt and DFT then relaxed. One cell's values scatter about the glass's. Springs kept the hot anions from pairing. So fast a quench leaves more disorder than a real glass has, and the composition may really crystallise or unmix. VASP then calculated the cells in r²SCAN+rVV10 at one k-point, without spin. A cell counts as relaxed if no force is over 0.15 eV/Å. A learned potential proposes how the ions follow a strain or a field, and directions in which it slides are pinned. That can leave one cell's modulus a fifth too high. The moduli are Voigt's averages, an upper bound. Neighbours are counted within 1.32 times the cation's usual distance to its three nearest anions, and their means are over the cations. The mean bond length averages each kind of bond's median. The formation energy is from the elements' crystals and molecules, whose runs had their own cutoff and k-meshes, with no correction. The electrons' responses are plain r²SCAN's. The spectrum is of independent electrons on a finer mesh, with the empty bands raised by HSE06's shift. Tauc's line is fitted where α is 30,000 to 200,000 per cm, and no gap is given where it ends well below the cells' lowest transitions. The index is at 633 nm, from ε∞ in a finite field, with that spectrum's dispersion.", "check_against_measurements": {"summary": "Against measurements on dense films and bulk glasses of oxides and oxynitrides, this method's mean error, and its root-mean-square error in a change, were: density 1% low and 5% (45 cases); Young's modulus 18% low and 21% (29 cases); index 1% high and 3% (34 cases); dielectric constant κ 3% low and 37% (76 cases); Tauc gap 13% low and 23% (31 cases, and 1 with no value). Over amorphous materials of all sorts, they were 1% high and 2% for 50 bond lengths, and 1% high and 13% for 53 coordination numbers. No formation energy or thermal conductivity was compared.", "properties": {"density": {"bar": "met", "least_change_taken_as_resolved": "12%"}, "Young's modulus": {"bar": "missed, with an error in a change of 21% (23% among films), against a bar of 11% and 64% for predicting no change", "least_change_taken_as_resolved": "26%"}, "refractive index": {"bar": "missed, with an error in a change of 4.1% among films, against a bar of 3.5% and 19% for predicting no change", "least_change_taken_as_resolved": "7%"}, "dielectric constant κ": {"bar": "missed, with an error in a change of 37% (45% among films), against a bar of 15% and 90% for predicting no change", "least_change_taken_as_resolved": "45%"}, "Tauc gap": {"bar": "missed, with an error in a change of 23%, against a bar of 9% and 39% for predicting no change", "least_change_taken_as_resolved": "26%"}, "mean bond length": {"bar": "missed, with an error in a change of 2.7% among films, against a bar of 2% and 22% for predicting no change", "least_change_taken_as_resolved": "4%"}, "mean coordination number": {"bar": "missed, with an error in a change of 13% (15% among films), against a bar of 10% and 69% for predicting no change", "least_change_taken_as_resolved": "17%"}}}, "atoms_in_the_cell": {"Ba": 16, "N": 36, "O": 20, "Si": 29}, "density_g_per_cm3": 4.132, "youngs_modulus_gpa": 108.271, "mean_coordination": 5.178, "mean_bond_length_angstrom": 2.301, "formation_energy_ev_per_atom": -1.866, "static_dielectric_constant": 11.911, "refractive_index": 1.936, "tauc_gap_ev": 3.69, "bulk_modulus_gpa": 82.446, "shear_modulus_gpa": 42.256, "electronic_dielectric_constant": 3.62, "hse06_gap_between_levels_at_gamma_ev": 3.336, "failures": [], "structure_from_the_learned_potential": {"cubic_cell_side_angstrom": 11.541, "positions_angstrom": {"Ba": [[5.049, 7.749, 11.064], [10.895, 0.219, 1.642], [0.346, 10.59, 6.907], [1.133, 4.084, 6.411], [1.046, 8.166, 0.375], [2.27, 6.826, 4.536], [8.224, 5.499, 8.856], [7.927, 9.697, 7.312], [9.142, 4.797, 5.277], [4.326, 2.04, 0.58], [1.519, 2.953, 2.377], [10.776, 5.648, 1.149], [4.273, 8.891, 6.799], [7.008, 1.114, 9.805], [3.192, 4.158, 9.416], [4.116, 11.384, 3.966]], "N": [[7.624, 1.871, 6.099], [1.84, 5.756, 1.995], [4.495, 6.905, 2.471], [6.591, 0.525, 1.067], [8.378, 1.806, 3.014], [5.426, 2.064, 3.017], [10.405, 2.695, 6.496], [9.658, 0.512, 5.293], [2.626, 2.321, 7.346], [3.319, 0.04, 6.427], [5.248, 3.48, 5.478], [0.41, 4.443, 10.465], [10.282, 8.112, 7.507], [6.406, 4.293, 7.462], [6.967, 6.105, 3.678], [3.038, 9.11, 1.578], [1.546, 7.954, 7.167], [4.192, 5.001, 0.33], [9.028, 4.575, 2.691], [3.276, 0.415, 9.375], [5.702, 9.57, 2.328], [1.331, 1.93, 11.138], [10.54, 6.855, 10.162], [9.555, 11.533, 10.88], [0.919, 1.078, 5.233], [10.6, 2.872, 1.028], [4.596, 10.575, 11.414], [9.291, 0.515, 8.162], [5.665, 10.286, 8.74], [6.992, 11.432, 3.971], [10.839, 2.715, 3.692], [3.212, 9.012, 9.352], [7.459, 9.534, 0.223], [4.169, 4.581, 3.259], [5.212, 6.381, 5.378], [8.354, 6.939, 1.365]], "O": [[10.376, 2.34, 9.872], [7.765, 6.968, 6.356], [1.715, 6.722, 9.668], [5.982, 3.298, 10.714], [3.648, 5.231, 7.129], [6.697, 4.76, 1.342], [0.429, 8.987, 9.427], [5.315, 1.686, 7.696], [9.187, 9.152, 9.646], [11.43, 6.438, 5.495], [6.685, 8.761, 4.806], [9.859, 9.19, 0.713], [3.122, 2.292, 4.494], [2.853, 0.319, 1.812], [0.026, 5.73, 7.963], [8.385, 9.324, 2.85], [3.79, 8.851, 4.186], [1.811, 10.776, 11.288], [0.338, 0.254, 9.267], [6.419, 5.852, 10.451]], "Si": [[11.441, 2.922, 11.019], [10.94, 1.783, 5.086], [9.249, 1.498, 6.798], [3.091, 10.601, 0.824], [5.096, 4.932, 6.473], [3.719, 1.064, 7.78], [3.482, 5.544, 1.787], [7.798, 5.612, 2.212], [8.987, 9.999, 11.035], [10.475, 8.223, 9.176], [4.229, 8.59, 2.644], [6.795, 1.205, 2.572], [4.248, 10.413, 9.62], [10.266, 0.746, 9.531], [0.009, 7.143, 6.945], [5.241, 5.88, 3.655], [4.566, 3.071, 4.017], [1.84, 8.213, 8.836], [8.175, 1.012, 4.592], [8.425, 8.547, 1.386], [5.858, 4.726, 11.473], [6.204, 2.753, 6.702], [1.683, 0.563, 10.22], [0.226, 5.835, 9.62], [6.971, 9.782, 3.518], [2.415, 1.435, 5.871], [9.644, 3.023, 2.502], [6.798, 7.088, 5.111], [6.102, 10.493, 0.832]]}}, "structure_relaxed_by_dft": {"cubic_cell_side_angstrom": 11.552, "positions_angstrom": {"Ba": [[4.902, 7.707, 11.068], [10.306, 0.127, 1.866], [0.396, 10.627, 6.96], [1.164, 4.106, 6.372], [0.961, 8.288, 0.343], [2.258, 6.813, 4.461], [8.202, 5.675, 8.873], [7.953, 9.725, 7.251], [9.148, 4.802, 5.332], [4.339, 2.031, 0.528], [1.503, 2.748, 2.397], [10.838, 5.654, 1.151], [4.26, 8.884, 6.794], [7.024, 1.131, 9.802], [3.099, 4.161, 9.482], [4.169, 11.394, 4.004]], "N": [[7.643, 1.85, 6.134], [1.844, 5.693, 2.013], [4.494, 6.895, 2.484], [6.655, 0.488, 1.08], [8.363, 1.85, 3.037], [5.408, 2.052, 3.006], [10.445, 2.68, 6.519], [9.673, 0.515, 5.278], [2.605, 2.319, 7.36], [3.32, 0.039, 6.448], [5.301, 3.493, 5.48], [0.385, 4.451, 10.464], [10.302, 8.125, 7.471], [6.474, 4.306, 7.46], [6.982, 6.127, 3.692], [3.061, 9.071, 1.523], [1.561, 7.957, 7.157], [4.215, 4.959, 0.354], [9.07, 4.626, 2.734], [3.287, 0.424, 9.391], [5.715, 9.57, 2.316], [1.38, 1.981, 11.123], [10.546, 6.884, 10.146], [9.512, 11.528, 10.876], [0.933, 1.089, 5.204], [10.594, 2.879, 1.038], [4.626, 10.573, 11.401], [9.33, 0.492, 8.168], [5.664, 10.306, 8.701], [7.021, 11.447, 3.963], [10.832, 2.727, 3.714], [3.198, 9.04, 9.348], [7.447, 9.509, 0.176], [4.187, 4.582, 3.291], [5.219, 6.391, 5.395], [8.409, 6.943, 1.387]], "O": [[10.394, 2.316, 9.909], [7.754, 7.008, 6.388], [1.706, 6.74, 9.683], [6.072, 3.297, 10.774], [3.699, 5.211, 7.191], [6.725, 4.782, 1.38], [0.422, 9.012, 9.405], [5.307, 1.719, 7.71], [9.173, 9.147, 9.589], [11.443, 6.452, 5.47], [6.719, 8.775, 4.782], [9.848, 9.185, 0.653], [3.155, 2.288, 4.532], [2.973, 0.293, 1.831], [0.04, 5.74, 7.947], [8.405, 9.39, 2.787], [3.768, 8.873, 4.161], [1.855, 10.804, 11.309], [0.342, 0.235, 9.323], [6.409, 5.894, 10.504]], "Si": [[11.455, 2.92, 11.042], [10.959, 1.788, 5.095], [9.285, 1.484, 6.816], [3.132, 10.593, 0.822], [5.136, 4.941, 6.497], [3.714, 1.075, 7.798], [3.495, 5.495, 1.81], [7.827, 5.637, 2.242], [8.959, 9.983, 10.976], [10.487, 8.236, 9.138], [4.236, 8.585, 2.627], [6.792, 1.221, 2.572], [4.254, 10.43, 9.606], [10.282, 0.727, 9.558], [0.026, 7.156, 6.924], [5.256, 5.886, 3.671], [4.589, 3.075, 4.032], [1.843, 8.22, 8.826], [8.171, 1.034, 4.618], [8.415, 8.546, 1.339], [5.889, 4.731, 11.516], [6.232, 2.765, 6.722], [1.699, 0.575, 10.254], [0.209, 5.843, 9.615], [6.979, 9.799, 3.495], [2.421, 1.432, 5.884], [9.664, 3.078, 2.521], [6.801, 7.099, 5.122], [6.114, 10.481, 0.808]]}}, "run_times": ["melt and quench on the learned potential PET-MAD-S 1.6 (with VASP's single points, to correct its pressure), 6 runs (101 to 103 atoms): 6,644 to 7,407 s each on 4 vCPUs (AMD EPYC).", "r²SCAN+rVV10 relaxation in VASP, 6 runs (101 to 103 atoms): 708 to 3,387 s each on 16 vCPUs (AMD EPYC).", "r²SCAN response to a field in VASP, 4 runs (101 to 103 atoms): 1,178 to 2,770 s each on 16 vCPUs (AMD EPYC, Intel Xeon).", "r²SCAN+rVV10 force constants in VASP, 4 runs (101 to 103 atoms): 769 to 994 s each on 16 vCPUs (AMD EPYC, Intel Xeon).", "r²SCAN+rVV10 elastic constants in VASP, 6 runs (101 to 103 atoms): 1,043 to 1,500 s each on 16 vCPUs (AMD EPYC, Intel Xeon).", "HSE06 levels in VASP, 4 runs (101 to 103 atoms): 147 to 248 s each on 16 vCPUs (AMD EPYC, Intel Xeon).", "r²SCAN optical spectrum in VASP, 4 runs (101 to 103 atoms): 458 to 1,165 s each on 16 vCPUs (AMD EPYC, Intel Xeon)."]}